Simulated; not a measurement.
{"formula": "Cs2CoO3", "space_group": "Cmce", "property": "Bader charges", "method": {"name": "r²SCAN+U (U = 2.3 eV on Co), with Bader's analysis of the density", "program": "our DFT code", "known_error": "In our tests on over 100 crystals, our DFT code's and VASP's mean charges of an element differed by 0.01 e in the median, and by about 0.3 e at most, in perchlorates, where our DFT code's match a calculation with all the electrons."}, "notes": ["Sites are numbered by element in the order of the structure's list, and are given only where an element's atoms differ by 0.05 e or more.", "A Bader charge is not an oxidation state: in a salt it's usually smaller, and in an alloy it also counts how the atoms share the space.", "Our own script averages the atoms' charges, and gives any maximum of the density on a bond between two like atoms of a non-metal or metalloid to those atoms.", "The remaining notes are on the crystal's structure and ground state.", "In our tests on oxides, the gap in r²SCAN with a U missed measured ones by 0.5 eV on average, and was about as often too wide as too narrow.", "r²SCAN+U can choose the wrong magnetic order, or give one to a crystal that really has none."], "structure": {"cell": {"a": 5.995, "b": 12.58, "c": 13.794}, "sites": [["Cs", "8f", 0, 0.0562, 0.1395], ["Cs", "8f", 0, 0.1377, 0.574], ["Co", "8f", 0, 0.2396, 0.3239], ["O", "8e", 0.25, 0.2659, 0.25], ["O", "8f", 0, 0.1044, 0.3563], ["O", "8f", 0, 0.1767, 0.9252]], "relaxed_in": "r²SCAN+U (U = 2.3 eV on Co)", "starting_structure": "a calculated one from the Materials Project"}, "values": {"mean_charges_e": {"Cs": 0.85, "Co": 1.67, "O": -1.13}, "charges_of_unlike_sites_e": {"O1": -1.15, "O2": -1.12, "O3": -1.1}, "mean_basin_volumes_Å3": {"Cs": 34.6, "Co": 9.2, "O": 17.2}}, "ground_state": {"method": "r²SCAN+U", "program": "our DFT code", "energy_above_hull_meV_per_atom": 0, "magnetic_order": "antiferromagnetic"}, "run_times": {"this_property": ["Our DFT code, r²SCAN+U single point with Bader charges (48 atoms, 40 k-points, spin-polarised): 2.7 min on 16 vCPUs (AMD EPYC)."]}}